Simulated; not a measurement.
{"formula": "Ag2IF·H2O", "space_group": "P2_1", "property": "dielectric response", "method": {"name": "r²SCAN perturbation theory for the field, and r²SCAN+rVV10 finite displacements for the vibrations, at 0 K", "program": "dft", "known_error": "In our tests against measurements, in r²SCAN, electronic permittivities under 5, in transition metals' compounds, were typically 10% off (4 crystals), and static ones under 20 were 4% off (85, mostly measured at room temperature), but no tested crystal was molecular or hydrogen-bonded."}, "notes": ["In our tests on crystals that have gaps under 1.5 eV and no Pb or Bi, the electronic permittivity was up to 40% off.", "Any group that turns in the real crystal, and would add to the static permittivity, is held here in one orientation.", "The indices and the reflectance, at normal incidence, hold well below the gap and above the vibrations, and the polarisability is by Clausius and Mossotti's relation. A single permittivity is a mean over directions, and the single index and the reflectance follow from the mean electronic permittivity. The principal indices are listed lowest first, and the birefringence is their spread.", "Tensors have x along a and y in the plane of a and b, and a Born tensor is that of the atom at its site's listed position, with a row for each direction of the field. An element's sites are numbered in the structure's order.", "The listed frequencies are harmonic, at Γ and transverse, with each degenerate set given once. Stability away from Γ wasn't calculated.", "The static permittivity is for a cell that keeps its shape, so it leaves out any part from a piezoelectric strain.", "The values leave out spin–orbit coupling.", "The remaining notes are on the crystal's structure and ground state.", "r²SCAN+rVV10 puts Cu's and Ag's filled d levels too high, so such a compound's gap is typically 1 to 2 eV too narrow, and can close."], "caution": "Some of these results are doubtful; see the notes after them.", "structure": {"cell": {"a": 4.644, "b": 7.849, "c": 6.063, "beta": 97.61}, "sites": [["Ag", "2a", 0.0061, 0, 0.2868], ["Ag", "2a", 0.1017, 0.6342, 0.3007], ["O", "2a", 0.2345, 0.9861, 0.9726], ["H", "2a", 0.2818, 0.8639, 0.9545], ["H", "2a", 0.4196, 1.0525, 0.9953], ["I", "2a", 0.3369, 0.2991, 0.4769], ["F", "2a", 0.3086, 0.6642, -0.0289]], "relaxed_in": "r²SCAN+rVV10", "starting_structure": "a calculated one from the Materials Project"}, "values": {"static_permittivity": 8.67, "electronic_permittivity": 4.56, "ionic_permittivity": 4.12, "refractive_index": 2.13, "principal_refractive_indices": [1.891, 2.223, 2.269], "birefringence": 0.378, "reflectance_below_the_gap": 0.131, "electronic_polarisability_Å3_per_formula_unit": 14.2, "static_permittivity_tensor": [[8.39, 0, 0.89], [0, 11.4, 0], [0.89, 0, 6.23]], "electronic_permittivity_tensor": [[4.94, 0, -0.01], [0, 5.15, 0], [-0.01, 0, 3.58]], "born_charges_e": [{"site": "Ag1", "mean": 1.24, "tensor": [[1.16, 0.09, 0.06], [0.14, 1.22, -0.14], [-0.07, -0.18, 1.35]]}, {"site": "Ag2", "mean": 1.36, "tensor": [[1.41, 0.08, 0.02], [0, 1.28, 0.14], [-0.01, 0.17, 1.39]]}, {"site": "O", "mean": -1.46, "tensor": [[-1.24, -0.18, -0.04], [-0.17, -1.58, 0.01], [0.1, 0.14, -1.56]]}, {"site": "H1", "mean": 0.7, "tensor": [[0.3, -0.15, -0.05], [-0.07, 1.36, 0.02], [-0.04, 0.06, 0.42]]}, {"site": "H2", "mean": 0.71, "tensor": [[1.05, 0.57, 0.11], [0.53, 0.68, 0.08], [0.04, 0.03, 0.4]]}, {"site": "I", "mean": -1.06, "tensor": [[-1.36, -0.07, 0.03], [0.02, -1.42, 0.03], [-0.07, 0.03, -0.4]]}, {"site": "F", "mean": -1.49, "tensor": [[-1.34, 0.17, -0.13], [0.14, -1.55, -0.13], [0.05, -0.16, -1.6]]}], "infrared_active_frequencies_cm-1": [22, 39, 49, 51, 56, 64, 72, 76, 76, 85, 96, 97, 111, 116, 136, 137, 156, 187, 216, 224, 228, 263, 264, 313, 320, 355, 393, 779, 791, 897, 897, 953, 957, 1611, 1630, 3024, 3054, 3180, 3227], "permittivity_that_each_adds": [0.04, 0.13, 0.1, 0.06, 0.05, 0.0, 0.57, 1.41, 0.1, 0.03, 0.01, 0.0, 0.0, 0.12, 0.0, 0.07, 0.43, 0.04, 0.11, 0.0, 0.09, 0.19, 0.03, 0.09, 0.22, 0.0, 0.02, 0.01, 0.03, 0.01, 0.07, 0.0, 0.01, 0.0, 0.0, 0.03, 0.02, 0.01, 0.0], "other_optical_frequencies_cm-1": [], "highest_polar_longitudinal_frequency_cm-1": 3229}, "ground_state": {"method": "r²SCAN+rVV10", "program": "dft", "energy_above_hull_meV_per_atom": 0, "magnetic_order": "none"}, "notes_on_the_results": {"notes": ["The least direct gap is only 1.48 eV in r²SCAN+rVV10, whose gaps are usually too narrow, so the electronic permittivity and the figures that grow with it may be too large. In our tests r²SCAN's ε∞ was 7% above measurement in GaAs, but 29% in Cu₂O, whose band edge has d states.", "Of the 4.12 that the ions add to the mean permittivity, 1.41 comes from the vibration at 76 cm⁻¹ (kinetic energy 39% Ag, 23% I, 20% F and 16% O), 0.57 from that at 72 cm⁻¹ (62% I and 36% Ag) and 0.43 from that at 156 cm⁻¹ (52% F, 27% O and 16% Ag). The lowest vibration that adds 0.1 or more is at 39 cm⁻¹ (67% Ag and 27% I), and adds 0.13. The polar vibrations' mean frequency, weighted by what each adds and taken over inverse squares, is 84 cm⁻¹. That leaves out those under 39 cm⁻¹, which together add only 0.04.", "The lowest optical vibration's kinetic energy is 79% Ag and 13% I, and the highest one's 92% H.", "A proton lies in a short hydrogen bond, which harmonic vibrations describe poorly.", "The remaining notes are on the crystal's structure and ground state.", "The crystal's relaxation moved far from the starting structure.", "The crystal's strongest bonds, judged by their lengths, formed layers before its relaxation, and now form a three-dimensional network."]}, "run_times": {"this_property": ["r²SCAN+rVV10 finite-difference Γ-point phonons with their ground state (14 atoms, 120 k-points): 4.0 min on 16 vCPUs (AMD EPYC).", "r²SCAN DFPT permittivity and Born charges with their ground state (14 atoms, 120 k-points, further k-points of its own for the field's response): 2.1 min on 16 vCPUs (AMD EPYC).", "Together these used 98 vCPU-minutes."]}}